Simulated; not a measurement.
{"formula": "NaLiP2O6", "space_group": "C2/c", "property": "effective masses", "method": {"name": "r²SCAN without spin–orbit coupling or phonons, as the bare bands' conductivity masses, averaged over each edge's carriers at 300 K", "program": "The DFT code and BoltzTraP2 26.3.1", "known_error": "We have no test on bands as narrow as its holes', whose masses depend strongly on the functional, and whose real carriers often hop as small polarons, while in our tests the electrons' masses of 12 semiconductors were 8% off HSE06's."}, "notes": ["A carrier's mass is the harmonic mean over directions.", "The distance to the next band is the least at one k-point, among the states within 0.1 eV of the edge.", "Coordinates of k are in the reciprocal axes of the conventional cell.", "The remaining notes are on the crystal's structure and ground state.", "The gap in r²SCAN is typically 20 to 30% too narrow, by our tests."], "values": {"electron_mass_mₑ": 0.55, "electron_masses_by_direction_mₑ": {"at 2° from c": 0.47, "along b": 0.54, "at 2° from the normal to the bc plane": 0.67}, "electron_density_of_states_mass_mₑ": 0.55, "effective_density_of_conduction_states_at_300_K_per_cm3": 1e+19, "conduction_bottom_at": "Γ", "distance_to_the_next_conduction_band_eV": 1.58, "hole_mass_mₑ": 6.9, "hole_masses_by_direction_mₑ": {"at 2° from a": 4.4, "at 2° from the normal to the ab plane": 9.1, "along b": 10}, "hole_density_of_states_mass_mₑ": 6.4, "effective_density_of_valence_states_at_300_K_per_cm3": 4.1e+20, "valence_top_at": "zone-boundary point k = (0, 1, 0)", "distance_to_the_next_valence_band_eV": 0.0}, "structure": {"cell": {"a": 9.869, "b": 9.849, "c": 4.931, "beta": 107.35}, "sites": [["Na", "4e", 0, 0.1068, 0.25], ["Li", "4e", 0, 0.7737, 0.25], ["P", "8f", 0.2027, 0.4134, 0.2083], ["O", "8f", 0.1199, 0.2877, 0.1115], ["O", "8f", 0.1387, 0.0902, 0.6987], ["O", "8f", 0.1493, 0.4737, 0.4621]], "relaxed_in": "r²SCAN", "starting_structure": "a calculated one from the Alexandria database"}, "ground_state": {"method": "r²SCAN", "program": "dft", "energy_above_hull_meV_per_atom": 15, "magnetic_order": "none"}, "run_times": {"this_property": ["r²SCAN single point with band energies, 5 runs (20 atoms, 45 k-points): from 8 s (bands at 307 k-points) to 19 s (bands at 140 k-points) on 16 vCPUs, summing to 69 s.", "BoltzTraP2, band interpolation and Boltzmann transport (20 atoms, 8 bands, 491 irreducible k-points): 8 s on 4 vCPUs (AMD EPYC).", "Together these used 19 vCPU-minutes."]}}